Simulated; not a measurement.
{"property": "binding of a point defect to a dislocation", "host": "GaP", "host_structure": "zinc-blende", "dislocation": "perfect 60° dislocation", "burgers_vector": "1/2⟨110⟩, 3.86 Å long", "line": "⟨110⟩", "glide_plane": "{111}", "core": "P core", "form": "glide set, with a 5/7 ring and a single period (rings as seen along the line)", "defect": "As in place of Ga", "series": ["Substitutes for Ga, and its vacancy, at the perfect 60° dislocation (P core) in GaP, by defect", "As in place of Ga at the dislocations of GaP, by dislocation"], "definition": "The defect's energy in the perfect crystal less that at its best place found at the core, each over the same cell without it, so that a positive value means attraction. The defect is defined by the atoms added and removed, and may take any shape. The main value has the Fermi level at the middle of each method's own gap, and on each side the charge that HSE06 makes stable there, among those found. The cores' own bands keep their filling.", "cell": "A periodic cell of 576 atoms, 15.4 Å long along the line, has two straight dislocations of opposite sign. Each lies 19 Å from the nearest other, and the cell was strained to cancel its mean stress, except along the line. They were begun undissociated, and the cell is too small for widely split partials. The two cores are chemically unlike, and can carry opposite charges, which shifts each one's electrostatic potential. One dislocation takes the defect.", "method": "Plane-wave PAW DFT in our DFT code, at 0 K, with no vibrations or spin–orbit coupling. Every run has a cutoff of 330 eV (the middle of its fade, and below the program's default for many elements) and Gaussian smearing of 0.01 eV. r²SCAN relaxed the structures, at its own lattice. The values in HSE06 and a dielectric-dependent r²SCAN hybrid (10.7% exact exchange, which is 1/ε∞ in r²SCAN) are single points on those. Each supercell's energy follows our DFT code's search for lower electronic states, magnetic ones included. The reference is a perfect supercell of 576 atoms with the same length along the line. Forces are under 0.02 eV/Å, at the k-point (¼, ¼, ¼). Charged cells have Kumagai and Oba's correction, with r²SCAN's static permittivity (a mean of 11.4), and the two cells are aligned by the potential at the atoms farthest from the cores. A charge counts only where our own test finds its carriers bound to the defect, and not spread through the cell or along a core. A carrier that only a hybrid's own relaxation would trap is missed.", "search": "At the core the learned potential PET-MAD made 57 relaxations, from unlike sites and from random leaps. At each charge of the main search another learned potential relaxed 37 starts. DFT relaxed 29 structures: the lowest of those and some sites picked for their strain or bonding, and at other charges its own lowest and some with a bond opened, and some from forms that were found for like defects or in other cells. The perfect crystal was searched likewise, with 13 in DFT.", "known_errors": "This kind of calculation missed its small check against measurements. In Si, r²SCAN binds neutral O 44% and neutral B 90% more strongly than measured, and neutral Au 53% more weakly, though measurements average over sites. A weaker check of sites, mostly against images of nitride alloys, passed with 9 of 10: in eight cases in GaN, AlN and diamond (four from one experiment) r²SCAN puts the solute on the observed side of the core, as its size alone would, and in GaN it picks the dislocation that gathers more Al, but not the one that gathers more Mg. Binding energies in other hosts, and the charge levels, are unchecked. In 15 repeats, a cell with 1.8 times the atoms changed r²SCAN's binding by 0.025 eV (3%) on average, and by up to 0.08 eV (20%) for a charged dopant in GaAs. In 5, a longer line changed it by 0.016 eV (1%) on average. In 29 random cases, two searches from different seeds, one twice as wide and neither with exchanges of atoms, gave main values within 0.05 eV in 25. For a vacancy and an interstitial in SiC they differed by 0.6 and 0.7 eV (19 and 66%). In 6 cases the energy at some charge differed by over 0.1 eV, so the other charges and the levels are less sure. On 67 bindings in 14 semiconductors, r²SCAN in VASP differed by 0.024 eV (2%) on average, and at most by 0.18 eV (43%), for Cu in InP. That leaves out five in which VASP ended in another spin state, and those in which it gave no value. In 58 tests of r²SCAN, PBEsol and RPBE on small cells, these settings gave forces within 0.5% of those at 600 eV with the default cores.", "doubts": ["A charged defect's binding here includes the electrostatic potential of a charged line, which depends on the distance to the other core, and in a real crystal on its screening."], "charge": {"at_the_core": 2, "in_the_perfect_crystal": 1}, "binding_energy_eV": {"r²SCAN": 1.31, "HSE06": 1.55, "dielectric-dependent r²SCAN hybrid": 1.43}, "agreement": "All find attraction. They span 0.24 eV, or 17% of their mean size.", "by_charge": {"+2": {"r²SCAN at the core": "3 P at 2.32–2.40 Å, 0.0 μB", "r²SCAN in the perfect crystal": "4 P at 2.36 Å, 0.0 μB", "binding_eV": {"r²SCAN": 1.8, "HSE06": 1.87}}, "+1": {"r²SCAN at the core": "4 P at 2.32–2.63 Å, 1.0 μB", "r²SCAN in the perfect crystal": "4 P at 2.44–2.45 Å, 1.0 μB", "binding_eV": {"r²SCAN": 0.83}}, "0": {"r²SCAN at the core": "4 P at 2.34–2.62 Å, 0.0 μB", "r²SCAN in the perfect crystal": "4 P at 2.50–2.52 Å, 0.0 μB", "binding_eV": {"r²SCAN": 1.17, "HSE06": 1.29}}, "−1": {"r²SCAN at the core": "leaves electrons in a band", "r²SCAN in the perfect crystal": "4 P at 2.47–2.78 Å, 1.0 μB"}, "−2": {"r²SCAN at the core": "leaves electrons in a band", "r²SCAN in the perfect crystal": "4 P at 2.45–3.04 Å, 0.0 μB, and metastable, as freeing carriers to a band gains 0.09 eV"}}, "charge_levels": {"about": "Transitions between the charges that count, in eV above the perfect crystal's valence edge, so with no shallow, hydrogen-like ones. HSE06 has only the charges that r²SCAN makes stable, or nearly so, in or near its gap, at the core or in the crystal. The core's are given only within the window in which the clean core stays neutral, as judged by the clean array's bands and by opening or forming a bond to trap two carriers, with like trials of one. Here it's narrowed by a deeper trap, which separate runs found by relaxing a guest's charged form without the guest.", "r²SCAN": {"crystal's_gap": 1.85, "in_the_perfect_crystal": {"+2/+1": 0.43, "+1/0": 0.87}, "window": [0.46, 1.11], "at_the_core": {"+2/0": 0.96}, "binding_eV_with_the_Fermi_level_at_the_window's_ends": [1.77, 1.17]}, "HSE06": {"crystal's_gap": 2.23, "in_the_perfect_crystal": {"+2/+1": 0.8, "+1/0": 1.19, "0/−1": 2.19}, "window": [0.76, 1.51], "at_the_core": {"+2/0": 1.28}, "binding_eV_with_the_Fermi_level_at_the_window's_ends": [1.87, 1.29]}}, "by_place": {"about": "r²SCAN's binding at each unlike place that it relaxed, with the charge 0 there and in the perfect crystal.", "columns": ["x from the core's middle (Å)", "y", "the clean site's volume (% over the crystal's)", "nearest atoms", "binding (eV)"], "rows": [[4.7, -2.3, -2.2, "4 P at 2.34–2.62 Å", 1.17], [-5.5, 1.0, 0.1, "4 P at 2.38–2.62 Å", 1.14], [2.9, 0.9, 1.0, "4 P at 2.34–2.67 Å", 1.12], [-2.2, 0.9, -1.5, "4 P at 2.40–2.57 Å", 1.08], [1.1, 3.7, 10.9, "4 P at 2.41–2.92 Å", 0.99], [-1.9, -2.4, -5.2, "4 P at 2.34–2.64 Å", 0.63], [-2.1, 0.9, -1.5, "3 P at 2.36–2.61 Å", 0.6], [1.5, -2.3, -6.5, "4 P at 2.34–2.55 Å", 0.54], [-7.9, 10.3, 0.2, "4 P at 2.45–2.56 Å", 0.07, "between the dislocations"]]}, "structures_in_r²SCAN": {"about": "Of the main states. Atoms are given in Å from the guest, with z along the line, and at the core y normal to {111}. The crystal's nearest neighbours are 2.36 Å apart. A Löwdin charge depends on its basis, and suits only a comparison of the two places.", "clean_core": {"period_ang": 3.86, "in_7.71_ang_of_line": {"rings_of_3_4_5_or_7_atoms": {"5": 2, "7": 6}, "atoms_without_their_four_usual_neighbours": {"P bonded to 2 Ga and 1 P": 2, "P bonded to 3 Ga and 1 P": 2}}, "shortest_and_longest_bonds_ang": {"Ga–P": [2.29, 2.52], "P–P": [2.21, 2.21]}, "least_and_greatest_bond_angle_deg": [85, 137]}, "at_the_core": {"ang_from_the_core's_middle": 2.7, "side": "the extra half-plane's (compressed)", "clean_site's_Voronoi_volume_percent_over_the_crystal's": -6.5, "clean_site's_neighbours": {"P": 4}, "electron's_potential_energy_at_the_clean_site_over_the_far_atoms'_eV": 0.42, "nearest_atoms": "3 P at 2.32–2.40 Å", "ang_off_its_site": 0.2, "host_atoms_that_moved_over_0.3_bonds": 1, "Lowdin_charge_e": 0.22, "moment_added_to_the_cell_muB": 0.0, "charge_correction_eV": 0.26, "atoms": ["As 0.00 0.00 0.00", "P -2.05 -1.05 0.20", "P 1.03 -1.05 1.79", "P 1.01 -0.97 -1.95", "Ga 3.11 -0.07 1.49", "Ga 1.42 3.04 -1.00", "Ga -3.07 -0.24 -1.71", "P 2.55 2.23 1.02", "P -0.74 2.84 -2.16", "P -2.64 2.07 -1.50", "Ga -0.05 -0.20 3.75", "Ga -3.08 -0.19 2.19", "Ga 3.12 -0.04 -2.32", "Ga -0.05 -0.32 -3.93", "Ga -2.10 -3.39 0.10", "Ga 1.14 -3.38 1.82", "Ga 1.13 -3.32 -2.00", "P -2.44 2.07 2.48", "P -0.54 2.06 3.61"]}, "in_the_perfect_crystal": {"nearest_atoms": "4 P at 2.44–2.45 Å", "ang_off_its_site": 0.0, "host_atoms_that_moved_over_0.3_bonds": 0, "Lowdin_charge_e": 0.32, "moment_added_to_the_cell_muB": 1.0, "guest's_Hirshfeld_moment_muB": 0.1, "charge_correction_eV": 0.07, "atoms": ["As 0.00 0.00 0.00", "P 0.00 2.44 0.00", "P 1.15 -0.81 2.00", "P 1.15 -0.81 -2.00", "P -2.31 -0.81 0.00", "Ga -0.02 0.02 -3.89", "Ga -0.02 0.02 3.89", "Ga 1.11 -3.19 1.93", "Ga 1.11 -3.19 -1.93", "Ga -1.13 3.16 -1.96", "Ga -1.13 3.16 1.96", "Ga -2.23 -3.19 0.00", "Ga 2.27 3.16 0.00", "Ga -3.36 0.02 1.96", "Ga -3.36 0.02 -1.96", "Ga 3.38 0.02 1.93", "Ga 3.38 0.02 -1.93"]}}, "run_times": ["r²SCAN relaxation of the host alone in the dipole's cell, with a search for lower electronic states, in our DFT code (576 atoms): 45 s on one H100.", "a search of a defect's sites and shapes, with the learned potential PET-MAD, 2 runs (576 atoms): 115 to 413 s each on 16 vCPUs (AMD EPYC, Intel Xeon).", "r²SCAN relaxation of the defect in the dipole's cell, with a search for lower electronic states, in our DFT code, 29 runs (576 atoms): 45 to 140 s each on one H100.", "relaxations with a learned potential, and not DFT, 10 runs (576 atoms): 3 to 5 s each on one shared H100.", "r²SCAN relaxation of the host after the guest has left, in the dipole's cell, with a search for lower electronic states, in our DFT code, 4 runs (576 atoms): 42 to 64 s each on one H100.", "HSE06 single point of the defect in the dipole's cell, with a search for lower electronic states, in our DFT code, 2 runs (576 atoms): 109 to 110 s each on one H100.", "HSE06 single point of the host alone in the dipole's cell, with a search for lower electronic states, in our DFT code (576 atoms): 85 s on one H100.", "r²SCAN relaxation of carriers that the clean core traps, in the dipole's cell, with a search for lower electronic states, in our DFT code, 8 runs (576 atoms): 46 to 149 s each on one H100.", "HSE06 single point of carriers that the clean core traps, in the dipole's cell, with a search for lower electronic states, in our DFT code, 2 runs (576 atoms): 87 to 97 s each on one H100.", "dielectric-dependent r²SCAN hybrid single point of the defect in the dipole's cell, with a search for lower electronic states, in our DFT code (576 atoms): 140 s on one H100.", "dielectric-dependent r²SCAN hybrid single point of the host alone in the dipole's cell, with a search for lower electronic states, in our DFT code (576 atoms): 116 s on one H100.", "r²SCAN relaxation of the host alone in the perfect supercell, with a search for lower electronic states, in our DFT code (576 atoms): 35 s on one H200.", "r²SCAN relaxation of the defect in the perfect supercell, with a search for lower electronic states, in our DFT code, 13 runs (576 atoms): 47 to 135 s each on one H100.", "HSE06 single point of the defect in the perfect supercell, with a search for lower electronic states, in our DFT code, 5 runs (576 atoms): 107 to 122 s each on one H100.", "HSE06 single point of the host alone in the perfect supercell, with a search for lower electronic states, in our DFT code (576 atoms): 79 s on one H200.", "dielectric-dependent r²SCAN hybrid single point of the defect in the perfect supercell, with a search for lower electronic states, in our DFT code (576 atoms): 141 s on one H100.", "dielectric-dependent r²SCAN hybrid single point of the host alone in the perfect supercell, with a search for lower electronic states, in our DFT code (576 atoms): 112 s on one H200."]}